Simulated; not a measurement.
{"material": "amorphous SiO₂/largely crystalline HfO₂ with an oxide layer of 75% Ti and 25% Sr", "family": "dipole layers between amorphous silica and largely crystalline hafnia", "design": {"dopant": "Ti", "codopant": "Sr", "share": 25}, "added_cations_1e14_per_cm2": {"Sr": 1.81, "Ti": 5.44}, "method": "Learned potentials made this structure. NEP89 quenched the two films, and PET-MAD relaxed them, and then, with every mass set to 25 u, melted the middle of the stack at 5000 K, held it at 3200 K for 4.5 ps, cooled it to 1400 K in 9 ps and then to 100 K, and relaxed it. r²SCAN at 500 eV (PAW, Γ point, dipole correction) then relaxed it for up to 12 steps, towards 0.12 eV/Å. Atoms tagged 0 stayed where the potentials put them, and those tagged 2 moved as one body. The undoped stacks' and crystalline oxides' values were calculated beforehand in the DFT code, with the same PAW files. A threshold shift is the vacuum step of a blank, which is the same stack with a layer of HfO₂, less this stack's.", "check_against_measurements": "This method missed its check: for six elements, differences between mean shifts were 0.32 V off, where 0.25 was allowed and predicting no change gives 0.44. That supports a large change's direction, and not its size. The other quantities are unchecked. Measured with Sr alone, in other stacks: the most negative of five caps of unknown dose (Kirsch et al., Applied Physics Letters, 2008), whose shifts were 0.25 to 0.6 V in size (Sivasubramani et al., VLSI Symposium 2007). Measured with Ti alone, in other stacks: about +0.25 V for 1 nm of its oxide (Maeng et al., Applied Physics Letters 96, 082905, 2010).", "limits": "There is no silicon channel, gate metal or fixed charge, and the layer was put at the interface by hand. The potentials have no explicit long-range electrostatics. PET-MAD's energies favour large dipoles more than r²SCAN's do, so it probably exaggerates differences between layers. The slab's free faces can set its gap. The melt's height is fixed by an assumed volume for each oxide, which the added thickness mostly repeats.", "note": "This is one small glass. Its step scatters from glass to glass by 0.6 to 1.2 V, depending on the layer, so only the mean of many is a prediction. A state's shares are as the DFT code divides it among the atoms, and another division would give other shares.", "zero_of_the_shifts": "The blank only adds HfO₂ to HfO₂, which should shift nothing, yet its vacuum step lies 0.26 ± 0.05 V from that of the stack with no layer, for an unknown cause. So the zero of these shifts is unsure by about that much, and those from the blank were mostly more negative than the measured ones.", "threshold_shift_of_all_cells_V": {"mean": -0.443, "standard_error": 0.079, "cells": 128, "mean_from_the_stack_with_no_layer": -0.178}, "r2SCAN": {"vacuum_step_hafnia_less_silica_eV": -0.986, "slab_gap_eV": 3.233, "highest_filled_state_shares": {"O": 0.93, "Si": 0.0, "Hf": 0.06, "Ti": 0.0, "Sr": 0.0}, "lowest_empty_state_shares": {"O": 0.2, "Si": 0.02, "Hf": 0.01, "Ti": 0.77, "Sr": 0.01}, "threshold_shift_V": -0.92, "largest_force_left_eV_per_angstrom": 0.08, "dopants": {"Sr": {"effective_coordination_number": 6.23, "oxygen_bond_angstrom": 2.571, "share_of_its_oxygens_on_Si": 0.5, "share_of_its_oxygens_on_Hf": 0.43}, "Ti": {"effective_coordination_number": 4.38, "oxygen_bond_angstrom": 1.877, "share_of_its_oxygens_on_Si": 0.48, "share_of_its_oxygens_on_Hf": 0.56}}, "Si_O_Si_bridges": 39, "oxygens_on_one_Si": 18, "O_O_bonds": 0}, "structure_from_the_learned_potentials": {"cell_angstrom": [10.5, 10.5, 29.0], "elements": "O O O O O Si O Si O O O O Si O Si O Si O Si O O O O Si O Si Si Si O Si O O O Si O Si Si O Si Si O O Si O O Si O Si O O O O O O O Si Si O O O O Si O O O O O O Si O O Si O Hf O O O O Hf Hf O O Hf O O Hf O O Hf O Hf O O O O O Hf O Hf O O O O O O O Hf O O O Hf Hf Hf O O Hf O Hf Hf O O O Hf Hf Hf O O O O O O Hf Hf Hf O O Hf O O O O O O Hf Ti O O Ti O O O Ti O O O Sr O O O O Ti Ti O Ti O Sr", "tags": "0001011101010110011000000001011011100000001011011100110001011111101111011222212112112211212122221211222212212112211212122211112221121112111112121111111111111111111111", "positions_angstrom": [[1.98, 3.914, 7.945], [7.871, 2.614, 8.063], [5.545, 5.747, 6.567], [4.45, 7.619, 9.547], [4.013, 0.08, 5.987], [10.357, 1.251, 11.363], [7.391, 4.988, 18.493], [1.388, 6.052, 10.942], [9.98, 6.447, 5.185], [5.411, 2.622, 10.773], [4.756, 4.007, 8.335], [6.749, 0.747, 12.115], [0.583, 4.335, 8.675], [6.403, 9.187, 10.435], [1.162, 9.074, 11.739], [0.914, 9.46, 8.925], [7.845, 2.907, 6.448], [10.274, 2.259, 12.705], [1.896, 0.132, 9.536], [8.814, 4.104, 5.927], [8.344, 1.584, 5.613], [6.611, 7.559, 8.244], [1.002, 4.284, 5.531], [5.262, 9.753, 6.603], [1.362, 9.98, 6.411], [8.335, 0.04, 6.135], [10.143, 5.045, 6.026], [6.257, 9.727, 11.978], [5.351, 8.254, 5.98], [0.628, 2.411, 14.157], [7.468, 3.893, 9.999], [2.798, 0.661, 8.239], [2.716, 5.94, 10.02], [3.781, 10.369, 16.431], [2.865, 6.754, 14.851], [9.176, 7.733, 5.824], [5.084, 4.227, 6.765], [10.095, 8.07, 7.12], [2.203, 3.553, 6.357], [0.196, 9.522, 7.476], [6.27, 3.27, 6.197], [4.989, 9.603, 8.19], [4.154, 6.438, 10.56], [9.394, 0.018, 7.39], [8.966, 1.793, 10.628], [5.693, 3.874, 9.8], [2.123, 1.965, 6.052], [10.421, 4.347, 16.29], [4.374, 4.771, 13.789], [1.759, 5.319, 12.308], [6.756, 10.362, 6.474], [8.835, 9.25, 5.206], [10.4, 10.157, 11.757], [4.307, 9.64, 17.791], [10.26, 2.956, 8.847], [2.582, 0.539, 6.639], [6.294, 7.138, 6.697], [2.386, 9.762, 10.842], [7.734, 7.048, 6.016], [1.667, 8.909, 13.284], [4.014, 7.083, 12.01], [6.828, 7.361, 13.92], [0.83, 7.573, 11.182], [9.511, 5.263, 15.323], [1.093, 1.363, 10.287], [10.331, 5.324, 7.628], [3.226, 2.476, 12.168], [0.387, 5.094, 10.094], [8.684, 2.857, 9.405], [5.268, 5.256, 10.549], [3.7, 4.014, 5.949], [5.684, 8.53, 9.164], [3.897, 6.416, 17.408], [1.898, 7.234, 22.287], [5.396, 0.551, 23.815], [0.148, 0.865, 21.988], [5.395, 3.358, 23.753], [9.722, 4.422, 17.781], [8.899, 1.984, 22.282], [5.467, 0.807, 18.541], [7.296, 7.429, 18.229], [1.896, 0.552, 23.81], [3.523, 3.398, 19.696], [2.085, 9.989, 20.07], [5.4, 8.612, 23.761], [5.399, 7.236, 22.291], [2.077, 8.336, 18.076], [1.37, 0.997, 14.165], [3.649, 9.9, 23.386], [10.422, 10.184, 18.641], [0.15, 9.902, 23.384], [0.359, 2.244, 18.09], [3.648, 0.866, 21.995], [8.898, 5.799, 23.812], [5.393, 5.798, 23.814], [7.152, 8.644, 21.809], [1.627, 0.855, 18.61], [0.148, 6.118, 21.992], [5.635, 2.918, 15.843], [5.255, 9.932, 20.042], [1.896, 5.798, 23.808], [3.648, 6.119, 21.992], [1.894, 3.359, 23.747], [7.147, 6.119, 21.999], [5.106, 4.599, 19.428], [3.641, 3.388, 21.797], [0.145, 4.648, 23.377], [4.682, 9.966, 12.476], [0.148, 8.639, 21.806], [6.086, 5.394, 16.254], [0.059, 3.552, 19.585], [3.644, 4.648, 23.378], [5.397, 1.984, 22.285], [8.813, 2.412, 20.021], [10.466, 6.977, 18.25], [7.149, 9.902, 23.39], [5.486, 2.164, 20.167], [1.897, 1.983, 22.279], [6.997, 8.784, 19.688], [1.901, 8.61, 23.756], [8.896, 3.36, 23.751], [0.143, 3.39, 21.794], [1.924, 6.285, 17.962], [5.722, 6.115, 18.231], [3.63, 8.109, 13.637], [4.031, 3.948, 16.209], [7.146, 3.393, 21.799], [7.148, 0.869, 22.001], [8.9, 8.611, 23.764], [2.049, 7.264, 20.199], [3.564, 1.806, 18.492], [7.146, 4.649, 23.383], [7.08, 3.397, 19.62], [3.549, 8.708, 19.611], [7.267, 10.339, 18.492], [8.903, 0.552, 23.812], [0.427, 8.557, 19.576], [1.747, 2.269, 20.215], [5.326, 7.396, 19.944], [2.232, 0.378, 16.667], [6.588, 2.461, 17.774], [3.656, 8.642, 21.805], [1.968, 4.649, 19.238], [8.899, 7.238, 22.292], [2.92, 4.073, 12.998], [7.762, 7.314, 15.224], [7.374, 3.501, 14.992], [1.325, 9.96, 15.064], [1.741, 3.548, 14.218], [10.263, 2.824, 15.498], [1.348, 5.052, 16.508], [7.722, 5.404, 15.165], [4.989, 0.968, 16.334], [10.268, 9.881, 15.653], [5.295, 7.355, 14.501], [8.992, 0.956, 17.166], [5.313, 2.178, 13.864], [7.185, 5.809, 13.388], [9.281, 5.13, 20.163], [8.914, 7.806, 20.119], [4.218, 5.666, 15.439], [4.806, 1.501, 12.327], [3.484, 9.527, 15.112], [8.874, 6.192, 18.814], [6.976, 8.58, 12.876], [7.503, 3.143, 12.572]]}, "structure_after_r2SCAN": {"cell_angstrom": [10.5, 10.5, 29.0], "elements": "O O O O O Si O Si O O O O Si O Si O Si O Si O O O O Si O Si Si Si O Si O O O Si O Si Si O Si Si O O Si O O Si O Si O O O O O O O Si Si O O O O Si O O O O O O Si O O Si O Hf O O O O Hf Hf O O Hf O O Hf O O Hf O Hf O O O O O Hf O Hf O O O O O O O Hf O O O Hf Hf Hf O O Hf O Hf Hf O O O Hf Hf Hf O O O O O O Hf Hf Hf O O Hf O O O O O O Hf Ti O O Ti O O O Ti O O O Sr O O O O Ti Ti O Ti O Sr", "tags": "0001011101010110011000000001011011100000001011011100110001011111101111011222212112112211212122221211222212212112211212122211112221121112111112121111111111111111111111", "positions_angstrom": [[1.98, 3.914, 7.945], [7.871, 2.614, 8.063], [5.545, 5.747, 6.567], [4.389, 7.532, 9.419], [4.013, 0.08, 5.987], [10.399, 1.157, 11.353], [7.63, 4.567, 18.263], [1.444, 5.976, 10.936], [9.98, 6.447, 5.185], [5.46, 2.569, 10.76], [4.756, 4.007, 8.335], [6.825, 0.597, 12.03], [0.583, 4.335, 8.675], [6.367, 9.035, 10.436], [1.283, 9.006, 11.724], [0.914, 9.46, 8.925], [7.845, 2.907, 6.448], [10.341, 2.106, 12.724], [1.921, 0.108, 9.53], [8.814, 4.104, 5.927], [8.344, 1.584, 5.613], [6.611, 7.559, 8.244], [1.002, 4.284, 5.531], [5.262, 9.753, 6.603], [1.362, 9.98, 6.411], [8.335, 0.04, 6.135], [10.143, 5.045, 6.026], [6.333, 9.572, 11.972], [5.351, 8.254, 5.98], [0.732, 2.231, 14.146], [7.514, 3.85, 10.017], [2.798, 0.661, 8.239], [2.75, 5.785, 9.989], [4.013, 10.081, 16.421], [3.032, 6.515, 14.881], [9.176, 7.733, 5.824], [5.084, 4.227, 6.765], [10.095, 8.07, 7.12], [2.203, 3.553, 6.357], [0.196, 9.522, 7.476], [6.27, 3.27, 6.197], [4.989, 9.603, 8.19], [4.177, 6.357, 10.467], [9.394, 0.018, 7.39], [9.013, 1.727, 10.615], [5.737, 3.825, 9.792], [2.123, 1.965, 6.052], [10.63, 4.071, 16.34], [4.43, 4.583, 13.678], [1.811, 5.223, 12.291], [6.756, 10.362, 6.474], [8.835, 9.25, 5.206], [10.496, 10.061, 11.742], [4.512, 9.312, 17.768], [10.26, 2.956, 8.847], [2.582, 0.539, 6.639], [6.294, 7.138, 6.697], [2.466, 9.733, 10.806], [7.734, 7.048, 6.016], [1.822, 8.785, 13.25], [4.038, 7.013, 11.908], [6.994, 7.15, 13.826], [0.946, 7.517, 11.148], [9.66, 5.078, 15.53], [1.125, 1.333, 10.285], [10.331, 5.324, 7.628], [3.314, 2.267, 12.164], [0.386, 5.082, 10.095], [8.704, 2.815, 9.406], [5.344, 5.231, 10.506], [3.7, 4.014, 5.949], [5.633, 8.478, 9.14], [4.118, 6.041, 17.401], [2.164, 6.792, 22.259], [5.661, 0.108, 23.786], [0.413, 0.422, 21.96], [5.66, 2.916, 23.724], [10.031, 4.05, 17.87], [9.164, 1.541, 22.254], [5.758, 0.436, 18.536], [7.556, 7.001, 18.22], [2.161, 0.109, 23.782], [3.804, 3.002, 19.69], [2.345, 9.582, 20.078], [5.665, 8.169, 23.733], [5.664, 6.793, 22.263], [2.294, 7.956, 18.077], [1.516, 0.845, 14.158], [3.914, 9.457, 23.358], [10.676, 9.777, 18.654], [0.415, 9.459, 23.356], [0.612, 1.834, 18.099], [3.913, 0.423, 21.966], [9.164, 5.356, 23.784], [5.659, 5.355, 23.786], [7.417, 8.201, 21.781], [1.887, 0.451, 18.618], [0.413, 5.675, 21.964], [5.901, 2.596, 15.839], [5.519, 9.531, 20.015], [2.162, 5.355, 23.78], [3.913, 5.676, 21.964], [2.16, 2.916, 23.719], [7.413, 5.676, 21.971], [5.4, 4.202, 19.403], [3.907, 2.945, 21.769], [0.411, 4.205, 23.349], [4.786, 9.814, 12.521], [0.413, 8.196, 21.778], [6.249, 5.199, 16.166], [0.318, 3.117, 19.591], [3.909, 4.206, 23.35], [5.662, 1.541, 22.257], [9.082, 1.938, 19.983], [10.706, 6.529, 18.312], [7.414, 9.459, 23.362], [5.811, 1.781, 20.139], [2.162, 1.54, 22.25], [7.248, 8.366, 19.672], [2.166, 8.167, 23.728], [9.162, 2.917, 23.723], [0.408, 2.947, 21.766], [2.172, 5.898, 17.998], [5.943, 5.72, 18.201], [3.735, 7.859, 13.638], [4.298, 3.629, 16.1], [7.411, 2.95, 21.771], [7.413, 0.426, 21.973], [9.165, 8.168, 23.736], [2.321, 6.84, 20.166], [3.844, 1.43, 18.49], [7.411, 4.206, 23.355], [7.428, 3.07, 19.596], [3.805, 8.322, 19.594], [7.524, 9.906, 18.471], [9.168, 0.11, 23.784], [0.671, 8.148, 19.57], [2.021, 1.851, 20.196], [5.582, 6.992, 19.906], [2.468, 0.102, 16.652], [6.892, 2.071, 17.743], [3.922, 8.199, 21.776], [2.234, 4.228, 19.238], [9.164, 6.795, 22.264], [2.968, 3.906, 12.907], [7.915, 7.14, 15.14], [7.552, 3.322, 14.936], [1.538, 9.786, 15.034], [1.798, 3.414, 14.149], [10.411, 2.596, 15.522], [1.586, 4.716, 16.501], [7.9, 5.224, 15.173], [5.241, 0.647, 16.307], [10.501, 9.624, 15.644], [5.448, 7.083, 14.356], [9.224, 0.58, 17.2], [5.464, 1.989, 13.847], [7.402, 5.607, 13.335], [9.24, 4.571, 20.162], [9.154, 7.344, 20.116], [4.399, 5.389, 15.377], [4.904, 1.332, 12.32], [3.686, 9.275, 15.087], [9.071, 5.749, 18.802], [7.113, 8.418, 12.824], [7.538, 3.058, 12.528]]}, "run_times": ["melt and quench of 2 cells with the learned potential PET-MAD, 64 runs (166 atoms): 2,059 to 6,243 s each on 4 vCPUs (AMD EPYC, Intel Xeon).", "r²SCAN relaxation, 128 runs (166 atoms): 95 to 902 s each on 16 vCPUs (AMD EPYC, Intel Xeon).", "HSE06 single point, 4 runs (166 atoms): 474 to 616 s each on 16 vCPUs (AMD EPYC)."]}